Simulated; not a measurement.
{"formula": "Sc3MgRu4", "space_group": "R-3m", "property": "optical response and colour of a metal", "method": {"name": "r²SCAN", "program": "dft", "known_error": "In our tests on 21 metals, its reflectance near 633 nm missed the measured one by 4 percentage points in the median, but by 19 to 28 in copper, TiN and AuAl₂, and in an earlier test by 38 in VN."}, "notes": ["The spectrum is that of independent particles, without local fields or spin–orbit coupling. The free electrons' damping isn't calculated, but taken as 0.1 eV. The transitions between bands are smeared by 0.1 eV, and their lifetimes, which would smooth peaks and dips, are left out.", "A reflectance is a flat surface's at normal incidence, and the colour is that of its mirror reflection in daylight. They and ε are means over polarisations. The film is free-standing and has that mean ε, and the sunlight is AM1.5G. The sphere is far smaller than the wavelength, and a value for a range is a mean over photon energy. The dip is the lowest clear local minimum from 390 to 750 nm, and its place is only rough.", "The lowest plasmon is taken as the first energy at which ε₁ rises through zero with an ε₂ under 2, or under 5 if that zero is sharp. The strongest peak of energy loss can lie far higher. Over 8 eV ε₁ often grazes zero, so the plasmon can be many eV wide, and another zero could have counted. Its energy hasn't been tested against measurement."], "values": {"unscreened_plasma_energy_of_free_electrons_eV": 4.48, "least_unscreened_plasma_energy_over_polarisations_eV": 4.3, "polarisation_of_plasmon_and_onset": "none, as they are those of the mean ε", "lowest_plasmon_eV": 10.65, "interband_onset_eV": null, "reflectance_percent": {"450 nm": 41, "550 nm": 30, "633 nm": 62, "650 nm": 67}, "permittivity_at_633_nm": {"ε1": -5.8, "ε2": 5.6}, "dip_in_reflectance": {"wavelength_nm": 540, "reflectance_percent": 29}, "interband_ε2": {"0.5 eV": 160, "0.75 eV": 70, "1 eV": 31, "1.25 eV": 16, "1.5 eV": 9.2, "2 eV": 5.3, "3 eV": 12, "5 eV": 12}, "plasmonic_quality_−ε1/ε2_at_633_nm": 1.0, "colour_CIELAB": {"L*": 68, "a*": 23, "b*": -3, "C*": 23}, "sunlight_absorbed_by_an_opaque_piece_percent": 33, "daylight_through_a_10_nm_film_percent": 53, "width_of_hyperbolic_range_eV": 0.0, "absorption_of_a_small_sphere_in_water_um2_per_um3": {"400 to 700 nm": 21, "700 to 1350 nm": 3.3}, "mean_interband_ε2_from_800_to_2500_nm": 47}, "structure": {"cell": {"a": 4.49, "c": 21.923}, "sites": [["Sc", "3a", 0, 0, 0], ["Sc", "6c", 0, 0, 0.2479], ["Mg", "3b", 0, 0, 0.5], ["Ru", "6c", 0, 0, 0.125], ["Ru", "6c", 0, 0, 0.375]], "relaxed_in": "r²SCAN", "starting_structure": "a calculated one from the Alexandria database"}, "ground_state": {"method": "r²SCAN", "program": "dft", "energy_above_hull_meV_per_atom": 88, "magnetic_order": "none"}, "notes_on_the_results": {"notes": ["The free electrons' plasma energy is 4.48 eV (4.6 across c and 4.3 along c). The mean ε₁ first rises through zero at 2.19 eV, but with an ε₂ of 5.7 that is too damped to count as a plasmon. The lowest zero that is sharp, or has little loss, is the plasmon at 10.65 eV.", "Up to 8 eV, the mean ε₂ of the transitions between bands has a local peak of 18 at 4.2 eV. It is already over 1 at 0.3 eV, the lowest energy that is looked at, so no onset is given. A clear window, in which it stays under 1 just above the plasmon, is looked for only where the plasmon lies under 5 eV.", "At 633 nm, depending on the polarisation, it reflects 63% across c and 61% along c, a contrast of 2 points.", "Between 0.5 and 5 eV, a small sphere of it in water absorbs with its most prominent peak at 2.06 eV, where its cross-section for each volume is 40 μm² per μm³ and ε is −3.3 + 5.2i for the polarisation that absorbs most. The sphere's plasmon needs ε₁ near −3.5 and a small ε₂."]}, "run_times": {"this_property": ["r²SCAN single point with independent-particle optics (8 atoms, 500 k-points, 129 bands, k·p interpolation between the k-points): 99 s on 4 vCPUs (Intel Xeon)."]}}